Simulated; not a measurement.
{"formula": "IrTa(PO4)3", "space_group": "P1", "property": "dielectric response", "method": {"name": "r²SCAN finite displacements for the vibrations and the Born charges, by forces and Berry phases, and HSE06 perturbation theory for the electronic permittivity, at 0 K, in its magnetic order", "program": "dft", "known_error": "In our tests of this method on magnetic insulators in which HSE06 gave a value, most of them with a U, the electronic permittivity was typically 5% from the measured one (12 crystals, whose mean errors reached 10%), and the static one typically 7% (15, many measured at room temperature, whose mean errors reached 21%), but no tested crystal had a moment on a 4d or 5d metal."}, "notes": ["Perturbation theory here doesn't take r²SCAN with spin, so the electronic permittivity is HSE06's, on the same structure.", "The indices and the reflectance, at normal incidence, hold well below the gap and above the vibrations, and the polarisability is by Clausius and Mossotti's relation. A single permittivity is a mean over directions, and the single index and the reflectance follow from the mean electronic permittivity. The principal indices are listed lowest first, and the birefringence is their spread.", "Tensors have x along a and y in the plane of a and b, and a Born tensor is that of the atom at its site's listed position, with a row for each direction of the field. An element's sites are numbered in the structure's order.", "The listed frequencies are harmonic, at Γ and transverse, with each degenerate set given once. Stability away from Γ wasn't calculated.", "The static permittivity is for a cell that keeps its shape, so it leaves out any part from a piezoelectric strain.", "The values leave out spin–orbit coupling.", "The remaining notes are on the crystal's structure and ground state.", "The magnetic orders were compared without spin–orbit coupling, which is strong on Ir, and can change which is lowest.", "r²SCAN can choose the wrong magnetic order, or give one to a crystal that really has none."], "caution": "Some of these results are doubtful; see the notes after them.", "values": {"static_permittivity": 9.8, "electronic_permittivity": 3.39, "ionic_permittivity": 6.41, "refractive_index": 1.84, "principal_refractive_indices": [1.818, 1.836, 1.865], "birefringence": 0.047, "reflectance_below_the_gap": 0.087, "electronic_polarisability_Å3_per_formula_unit": 24.1, "static_permittivity_tensor": [[11.3, 0.57, 0.04], [0.57, 9.21, -0.17], [0.04, -0.17, 8.85]], "electronic_permittivity_tensor": [[3.45, 0.04, 0.05], [0.04, 3.38, 0], [0.05, 0, 3.32]], "born_charges_e": [{"site": "Ir1", "mean": 4.42, "tensor": [[4.54, 0.08, 0.32], [0.18, 4.49, 0.19], [-0.42, -0.13, 4.22]]}, {"site": "Ir2", "mean": 4.24, "tensor": [[4.61, 0.88, 0.44], [-0.27, 3.79, -0.73], [0.35, -0.58, 4.31]]}, {"site": "Ta1", "mean": 6.95, "tensor": [[6.97, 0.42, -0.14], [-0.38, 6.92, 0.26], [0.12, -0.07, 6.97]]}, {"site": "Ta2", "mean": 7.01, "tensor": [[7.18, 1.17, 0.11], [-1.14, 7.17, -0.21], [0, 0.18, 6.68]]}, {"site": "P1", "mean": 4.77, "tensor": [[4.93, -0.29, -0.34], [1.46, 4.83, 0.05], [-0.52, 0.93, 4.54]]}, {"site": "P2", "mean": 4.95, "tensor": [[5.22, -1.05, 0.84], [0.65, 4.85, -0.47], [-0.67, -1.41, 4.77]]}, {"site": "P3", "mean": 4.7, "tensor": [[5.01, -0.83, 0.42], [0.25, 4.48, -0.36], [-0.73, -1.19, 4.6]]}, {"site": "P4", "mean": 4.98, "tensor": [[5.47, -0.66, -0.83], [1.39, 4.91, -0.57], [-1.26, 1.44, 4.55]]}, {"site": "P5", "mean": 4.95, "tensor": [[5.18, -1.19, 0.18], [0.32, 5.04, 0.61], [1.61, -0.12, 4.64]]}, {"site": "P6", "mean": 4.67, "tensor": [[4.66, -0.87, 0.37], [1.06, 4.97, 0.31], [1.9, 0.09, 4.38]]}, {"site": "O1", "mean": -2.38, "tensor": [[-4.14, 0.28, -1.3], [0.2, -1.15, 0.04], [-1.95, 0.04, -1.83]]}, {"site": "O2", "mean": -1.86, "tensor": [[-1.59, -0.62, -0.76], [-0.98, -1.96, -1.03], [-0.79, -1.14, -2.04]]}, {"site": "O3", "mean": -2.26, "tensor": [[-1.44, -0.59, 0.75], [-0.82, -2.41, 1.35], [0.83, 1.31, -2.92]]}, {"site": "O4", "mean": -2.09, "tensor": [[-2.06, 2.1, -1.1], [0.9, -2.8, 0.74], [-0.63, 1.45, -1.42]]}, {"site": "O5", "mean": -1.75, "tensor": [[-2.22, 0.41, 0.96], [0.12, -0.97, -0.11], [1.46, -0.17, -2.05]]}, {"site": "O6", "mean": -2.43, "tensor": [[-2.36, -1.63, 0.72], [-1.41, -3.18, 1.06], [0.81, 1.44, -1.75]]}, {"site": "O7", "mean": -1.79, "tensor": [[-1.05, 0.86, 0.45], [0.55, -2.94, -0.75], [0.57, -1.25, -1.36]]}, {"site": "O8", "mean": -2.01, "tensor": [[-2.59, -0.08, -2.11], [-0.14, -0.86, 0.17], [-1.17, 0.12, -2.6]]}, {"site": "O9", "mean": -2.23, "tensor": [[-2.82, -0.01, -1.69], [-0.19, -1.1, -0.14], [-1.42, 0.09, -2.78]]}, {"site": "O10", "mean": -1.92, "tensor": [[-2.06, -1.22, 0.35], [-1.14, -2.13, 0.86], [0.93, 1.49, -1.58]]}, {"site": "O11", "mean": -2.45, "tensor": [[-1.72, 1.07, 0.59], [1.19, -3.82, -1.15], [0.93, -1.52, -1.8]]}, {"site": "O12", "mean": -2.28, "tensor": [[-2.93, 0.11, 1.57], [0.02, -1.26, 0.05], [1.56, 0.07, -2.64]]}, {"site": "O13", "mean": -2.41, "tensor": [[-2.39, 1.59, -0.87], [1.58, -3.05, 1.08], [-0.98, 1.45, -1.79]]}, {"site": "O14", "mean": -2.13, "tensor": [[-1.66, -0.82, 1.09], [-1.01, -2.25, 1.95], [0.78, 0.86, -2.47]]}, {"site": "O15", "mean": -2.28, "tensor": [[-1.72, -0.69, -0.69], [-0.84, -2.48, -1.37], [-0.63, -1.4, -2.63]]}, {"site": "O16", "mean": -2.17, "tensor": [[-3.89, 0.62, -1.01], [0.52, -1.09, 0.17], [-2.01, 0.36, -1.52]]}, {"site": "O17", "mean": -1.72, "tensor": [[-1.09, 0.54, 0.67], [0.61, -1.78, -1.33], [0.38, -0.88, -2.29]]}, {"site": "O18", "mean": -2.17, "tensor": [[-4.15, -0.03, 1.17], [-1.13, -0.95, 0.51], [1.76, -0.13, -1.4]]}, {"site": "O19", "mean": -2.48, "tensor": [[-1.74, -1.22, -0.66], [-1.04, -3.83, -1.25], [-0.87, -1.7, -1.87]]}, {"site": "O20", "mean": -1.81, "tensor": [[-1.02, 0.81, -0.88], [0.15, -1.99, 1.07], [-0.52, 1.41, -2.44]]}, {"site": "O21", "mean": -2.05, "tensor": [[-1.39, -0.57, -0.13], [-1.42, -3.12, -1.36], [-0.82, -1.08, -1.63]]}, {"site": "O22", "mean": -2.29, "tensor": [[-1.67, 0.86, -0.99], [0.72, -2.75, 1.66], [-0.83, 1.1, -2.44]]}, {"site": "O23", "mean": -2.45, "tensor": [[-4.34, -0.48, 1.37], [-0.7, -1.25, 0.26], [1.66, 0.14, -1.75]]}, {"site": "O24", "mean": -2.25, "tensor": [[-1.74, 1.04, 1.14], [0.76, -2.36, -1.56], [0.55, -1.2, -2.66]]}], "infrared_active_frequencies_cm-1": [48, 78, 103, 108, 113, 123, 125, 128, 132, 135, 138, 143, 147, 155, 167, 171, 172, 181, 187, 190, 201, 216, 220, 229, 237, 239, 245, 249, 258, 259, 263, 275, 282, 301, 307, 309, 311, 319, 322, 335, 339, 344, 351, 354, 374, 384, 396, 401, 406, 425, 428, 431, 442, 459, 462, 465, 467, 535, 535, 549, 551, 557, 563, 571, 574, 592, 592, 594, 600, 623, 631, 633, 657, 658, 666, 921, 936, 939, 943, 948, 962, 978, 990, 994, 1004, 1019, 1023, 1026, 1038, 1042, 1065, 1070, 1089, 1094, 1117, 1124, 1174, 1209, 1223], "permittivity_that_each_adds": [0.45, 0.04, 0.03, 0.03, 0.03, 0.12, 0.2, 0.08, 0.07, 0.01, 0.01, 0.03, 0.01, 0.01, 0.01, 0.08, 0.18, 0.04, 0.22, 0.04, 0.1, 0.01, 0.18, 0.13, 0.08, 0.04, 0.19, 0.02, 0.08, 0.06, 0.04, 0.33, 0.19, 0.13, 0.04, 0.02, 0.28, 0.1, 0.1, 0.13, 0.22, 0.24, 0.02, 0.03, 0.05, 0.06, 0.06, 0.01, 0.01, 0.01, 0.0, 0.0, 0.01, 0.0, 0.01, 0.03, 0.02, 0.02, 0.02, 0.02, 0.02, 0.01, 0.0, 0.03, 0.01, 0.0, 0.0, 0.0, 0.0, 0.01, 0.02, 0.03, 0.01, 0.01, 0.0, 0.17, 0.06, 0.1, 0.28, 0.19, 0.07, 0.0, 0.04, 0.03, 0.1, 0.01, 0.03, 0.11, 0.03, 0.1, 0.01, 0.01, 0.01, 0.02, 0.01, 0.05, 0.0, 0.0, 0.01], "other_optical_frequencies_cm-1": [], "highest_polar_longitudinal_frequency_cm-1": 1247}, "structure": {"cell": {"a": 8.419, "b": 8.425, "c": 8.858, "alpha": 61.61, "beta": 61.73, "gamma": 60.17}, "sites": [["Ir", "1a", 0, 0, 0], ["Ir", "1a", 0.496, 0.4962, 0.5128], ["Ta", "1a", 0.2155, 0.2123, 0.3587], ["Ta", "1a", 0.7098, 0.7076, 0.8758], ["P", "1a", 0.1148, 0.8123, 0.6957], ["P", "1a", 0.3146, 0.6114, 0.1933], ["P", "1a", 0.3784, 0.1136, 0.6955], ["P", "1a", 0.6116, 0.8832, 0.1934], ["P", "1a", 0.8145, 0.3767, 0.6947], ["P", "1a", 0.885, 0.3138, 0.1916], ["O", "1a", 0.0863, 0.2434, 0.2083], ["O", "1a", 0.1386, 0.8337, 0.8458], ["O", "1a", 0.155, 0.9752, 0.5192], ["O", "1a", 0.17, 0.8149, 0.1572], ["O", "1a", 0.1846, 0.1389, 0.8445], ["O", "1a", 0.2465, 0.4615, 0.212], ["O", "1a", 0.2479, 0.6146, 0.6799], ["O", "1a", 0.337, 0.5561, 0.3752], ["O", "1a", 0.3541, 0.1523, 0.5185], ["O", "1a", 0.4574, 0.2517, 0.6752], ["O", "1a", 0.4646, 0.0841, 0.2086], ["O", "1a", 0.5078, 0.5925, 0.0406], ["O", "1a", 0.5293, 0.9082, 0.7413], ["O", "1a", 0.5465, 0.7397, 0.3736], ["O", "1a", 0.5964, 0.8617, 0.0383], ["O", "1a", 0.616, 0.4565, 0.6755], ["O", "1a", 0.739, 0.3387, 0.3697], ["O", "1a", 0.8163, 0.8578, 0.1611], ["O", "1a", 0.8218, 0.5305, 0.7383], ["O", "1a", 0.8282, 0.1852, 0.8471], ["O", "1a", 0.8618, 0.1698, 0.1525], ["O", "1a", 0.8666, 0.5053, 0.0353], ["O", "1a", 0.9076, 0.8252, 0.7396], ["O", "1a", 0.9777, 0.3502, 0.5193]], "relaxed_in": "r²SCAN", "starting_structure": "a guess, made by putting other elements into another crystal's structure, and relaxing or resizing it with learned potentials"}, "ground_state": {"method": "r²SCAN", "program": "dft", "energy_above_hull_meV_per_atom": 6, "magnetic_order": "ferromagnetic", "kind_of_order_is_decided_in_this_method": false}, "notes_on_the_results": {"notes": ["Of the 6.41 that the ions add to the mean permittivity, 0.45 comes from the vibration at 48 cm⁻¹ (kinetic energy 75% O and 12% Ir). The polar vibrations' mean frequency, weighted by what each adds and taken over inverse squares, is 147 cm⁻¹.", "The lowest optical vibration's kinetic energy is 75% O and 12% Ir, and the highest one's 71% O and 29% P.", "Where the gap without exact exchange is narrow or closed, as it is here, HSE06's electronic permittivity can be far off.", "Whether it has a gap depends on its magnetic state, since it is a metal in at least one other that was tried.", "For comparison, the crystal was relaxed again and calculated wholly in PBEsol, with a U of 2.5 eV on Ir. Its volume there is 0.8% larger. Its gap on the k-mesh is then 0.67 eV. That gives a mean electronic permittivity of 4.19 and a static one of 10.8, with the lowest vibration at 46 cm⁻¹. That relaxation, and any run in PBEsol with phonons or Berry phases, count in this record's times, but not in its values.", "The remaining notes are on the crystal's structure and ground state.", "The crystal's structure is within 0.1 Å of space group R3.", "The crystal's relaxation began in space group R3c with 34 atoms in the primitive cell, and didn't keep that symmetry.", "The magnetic order is undecided, since the lowest states are too close to rank with confidence.", "The gap depends on the order: in r²SCAN and on the same k-points, another state, with opposed spins and no net moment, has a gap that is 0.08 eV wider.", "Without a U, the gap in r²SCAN of a compound with moments on an open d shell can be several times too narrow."]}, "run_times": {"this_property": ["r²SCAN finite-difference Γ-point phonons with their ground state (34 atoms, 108 k-points, spin-polarised): 4.1 h on 16 vCPUs (AMD EPYC).", "r²SCAN single point with Berry-phase polarisation, 205 runs (34 atoms, 5×5×5 k-mesh, spin-polarised): 56 s to 4.7 min each on 16 vCPUs, summing to 6.7 h.", "HSE06 single point (34 atoms, 3×3×3 k-mesh, spin-polarised): 5.0 min on 16 vCPUs (Intel Xeon).", "HSE06 DFPT permittivity and Born charges with their ground state (34 atoms, 3×3×3 k-mesh, further k-points of its own for the field's response, spin-polarised): 32 min on 32 vCPUs (AMD EPYC).", "PBEsol+U single point, 5 runs (spin-polarised): from 32 s (68 atoms, 12 k-points) to 4.9 min (68 atoms, 96 k-points) on 16 vCPUs, summing to 10 min.", "PBEsol+U search for the lowest filling of the orbitals (68 atoms, 4 k-points, spin-polarised, light settings): 6.2 min on 16 vCPUs (AMD EPYC).", "PBEsol+U relaxation (68 atoms, 24 k-points, spin-polarised, 7 steps): 3.9 min on 16 vCPUs (Intel Xeon).", "PBEsol+U single point with band energies, 2 runs (34 atoms, 108 k-points, spin-polarised): 3.5 min (bands at 45 k-points) and 3.5 min (bands at 198 k-points) on 16 vCPUs.", "PBEsol+U DFPT Γ-point phonons, permittivity and Born charges with their ground state (34 atoms, 108 k-points, further k-points of its own for the field's response, spin-polarised): 50 min on 16 vCPUs (AMD EPYC).", "Together these used 212 vCPU-hours."]}}